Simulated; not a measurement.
{"material": "amorphous Al₀.₆Sr₀.₄O₁.₃ on InAs", "family": "amorphous insulators on silicon, germanium and other cubic channels", "design": {"channel": "InAs", "host": "Al", "guest": "Sr", "share": 0.4, "nitrogen": 0}, "what": "one periodic stack of amorphous Al₀.₆Sr₀.₄O₁.₃ and InAs(001), with two interfaces", "formula": "Al44In48Sr29As40O107", "method": "A stack is periodic, with two abrupt interfaces on InAs(001), and has no native oxide, interlayer, hydrogen or fixed charge. Both of the channel's faces end in In. The insulator has just enough extra anions to take the electrons of the faces' cut bonds. The insulator was melted and quenched between the faces by the learned potential PET-MAD, with every mass set to 25 u, under restraints that keep the channel whole, its back bonds free of anions, the anions apart and the film unpolarised. Then r²SCAN relaxed it for up to about eight steps at one k-point, with the channel's inner planes held, and lined up the two sides by the potentials at their atoms. The insulator's edges are medians over 6 cells of the glass alone, which PET-MAD quenched and r²SCAN relaxed. They are from PBE0 with 1/ε∞ of exact exchange, in one snapshot of PET-MAD's zero-point and 300 K vibrations. The channel's edges are HSE06's at r²SCAN's lattice, with the valence edge raised as spin–orbit coupling raises r²SCAN's. The code is our DFT code, but for the channel's lattice and spin–orbit shift and the glass's ε∞, which are VASP's.", "check_against_measurements": {"summary": "This method failed its check, against internal photoemission from one group on 12 channels and photoemission from seven groups on silicon. Between channels, a change in the insulator's conduction edge over the channel's valence edge was 0.68 eV off (root mean square), where 0.5 was allowed and predicting no change gives 0.70. A change of insulator was 0.69 eV off for electrons, against 0.64, and 0.87 for holes, against 0.92. Without silica, both were about twice as far off as predicting no change. Against internal photoemission, the conduction edges of insulators other than silica lay 0.5 eV too low on silicon, on average, and 0.5 eV too high on germanium. Barriers for holes were 0.7 eV too high on average, and Al₂O₃'s and HfO₂'s on silicon 0.9 to 2.3 eV too high. Nine of the alloy channels weren't compared, SiGe among them. The channel's gap, which the barrier for electrons subtracts, is unchecked, as are the density, the permittivity and the bonds.", "properties": {}}, "caveats": ["The potential feels no long-range field, and it sets where the ions near the interface end up, and so the interface's dipole. Melting eight pairs again in r²SCAN moved their mean barriers by up to 0.7 eV, and the standard errors leave that out.", "A stack has a gap if r²SCAN gives it over 0.3 eV at its one k-point. The others are averaged in, and the mean is unsound if they are the majority.", "By our own rule, a cell is partly crystallised if its cations' strongest Bragg peak is over half a perfect crystal's. Glassy ones have 0.15 to 0.4 of it, and some lie between.", "The hybrid's gaps of these glasses can miss those of real films by about 2 eV either way. Silica's is 9.9 eV against a measured 8.9 (Afanas'ev and Stesmans, 2000)."], "against_photoemission": "This very pair wasn't compared. In the check's Al₂O₃ on InAs, the insulator's conduction edge over the channel's valence edge is 0.26 eV above one group's measured value, and the barrier for holes is 0.80 eV above what follows from that group's gap of the insulator. This design may miss by another amount.", "this_stack": {"electron_barrier_ev": 3.34, "hole_barrier_ev": 2.581, "r2scan_gap_at_one_k_point_ev": 1.35}, "mean_of_all_stacks": {"electron_barrier_ev": 3.319, "hole_barrier_ev": 2.602, "percent_with_a_gap": 100.0}, "partly_crystallised": false, "strongest_bragg_peak_of_the_cations": 0.113, "mean_atom_of_the_channel_faces": {"bonds_to_insulator_anions": 2.25, "bonds_to_insulator_cations": 0.375, "bonds_along_the_face": 0.0, "share_with_under_four_bonds": 0.125}, "largest_force_left_ev_angstrom": 0.099, "quench_ps": 13.8, "structure_from_learned_potential": {"lattice_angstrom": [[12.219, 0.0, 0.0], [0.0, 12.219, 0.0], [0.0, 0.0, 35.707]], "sites_fractional": [["In", 0.0176, 0.0306, 0.4222], ["In", 0.2195, 0.2219, 0.4085], ["In", 0.9866, 0.4686, 0.438], ["In", 0.2865, 0.801, 0.4309], ["In", 0.5187, 0.0086, 0.4328], ["In", 0.7722, 0.2801, 0.4314], ["In", 0.495, 0.5113, 0.4285], ["In", 0.7242, 0.728, 0.4154], ["As", 0.1154, 0.3883, 0.3848], ["As", 0.3812, 0.1142, 0.382], ["As", 0.1288, 0.8787, 0.3868], ["As", 0.3694, 0.6386, 0.3876], ["As", 0.6157, 0.3724, 0.3881], ["As", 0.871, 0.1393, 0.385], ["As", 0.6192, 0.8846, 0.3817], ["As", 0.8882, 0.6217, 0.3864], ["In", 0.9986, 0.254, 0.3405], ["In", 0.2497, 0.9975, 0.3403], ["In", 0.0004, 0.7511, 0.3425], ["In", 0.2542, 0.5094, 0.3426], ["In", 0.4997, 0.2508, 0.3421], ["In", 0.7533, 0.0044, 0.3415], ["In", 0.4978, 0.7499, 0.3413], ["In", 0.7504, 0.4977, 0.3454], ["As", 0.125, 0.125, 0.2994], ["As", 0.375, 0.375, 0.2994], ["As", 0.125, 0.625, 0.2994], ["As", 0.375, 0.875, 0.2994], ["As", 0.625, 0.125, 0.2994], ["As", 0.875, 0.375, 0.2994], ["As", 0.625, 0.625, 0.2994], ["As", 0.875, 0.875, 0.2994], ["In", 0.0, 0.0, 0.2566], ["In", 0.25, 0.25, 0.2566], ["In", 0.0, 0.5, 0.2566], ["In", 0.25, 0.75, 0.2566], ["In", 0.5, 0.0, 0.2566], ["In", 0.75, 0.25, 0.2566], ["In", 0.5, 0.5, 0.2566], ["In", 0.75, 0.75, 0.2566], ["As", 0.125, 0.375, 0.2139], ["As", 0.375, 0.125, 0.2139], ["As", 0.125, 0.875, 0.2139], ["As", 0.375, 0.625, 0.2139], ["As", 0.625, 0.375, 0.2139], ["As", 0.875, 0.125, 0.2139], ["As", 0.625, 0.875, 0.2139], ["As", 0.875, 0.625, 0.2139], ["In", 0.0, 0.25, 0.1711], ["In", 0.25, 0.0, 0.1711], ["In", 0.0, 0.75, 0.1711], ["In", 0.25, 0.5, 0.1711], ["In", 0.5, 0.25, 0.1711], ["In", 0.75, 0.0, 0.1711], ["In", 0.5, 0.75, 0.1711], ["In", 0.75, 0.5, 0.1711], ["As", 0.125, 0.125, 0.1283], ["As", 0.375, 0.375, 0.1283], ["As", 0.125, 0.625, 0.1283], ["As", 0.375, 0.875, 0.1283], ["As", 0.625, 0.125, 0.1283], ["As", 0.875, 0.375, 0.1283], ["As", 0.625, 0.625, 0.1283], ["As", 0.875, 0.875, 0.1283], ["In", 0.9994, 0.9992, 0.0836], ["In", 0.2462, 0.2534, 0.0884], ["In", 0.9922, 0.5089, 0.0852], ["In", 0.2499, 0.7545, 0.0854], ["In", 0.507, 0.993, 0.0846], ["In", 0.7544, 0.2463, 0.0882], ["In", 0.4954, 0.504, 0.0887], ["In", 0.7589, 0.7487, 0.0824], ["As", 0.1258, 0.3814, 0.0458], ["As", 0.375, 0.1335, 0.0493], ["As", 0.1389, 0.8841, 0.0383], ["As", 0.3805, 0.6286, 0.0428], ["As", 0.6349, 0.3874, 0.0505], ["As", 0.8785, 0.1361, 0.0425], ["As", 0.6497, 0.8926, 0.0394], ["As", 0.8886, 0.63, 0.0364], ["In", 0.9964, 0.2748, 0.0014], ["In", 0.2479, 0.0389, 0.0004], ["In", 0.0459, 0.7438, 0.9938], ["In", 0.2444, 0.5076, 0.0046], ["In", 0.5234, 0.2495, 0.0141], ["In", 0.757, 0.0643, 0.9868], ["In", 0.5504, 0.7252, 0.0129], ["In", 0.7439, 0.4881, 0.9982], ["Al", 0.4768, 0.0436, 0.5836], ["Al", 0.5681, 0.4103, 0.7503], ["O", 0.7252, 0.8321, 0.6939], ["O", 0.6677, 0.3098, 0.7563], ["O", 0.9283, 0.5587, 0.859], ["O", 0.7223, 0.8733, 0.5961], ["O", 0.9449, 0.8012, 0.791], ["Al", 0.9982, 0.5278, 0.5186], ["Sr", 0.9018, 0.7693, 0.5789], ["Al", 0.815, 0.0877, 0.7794], ["Al", 0.7988, 0.7124, 0.683], ["O", 0.3267, 0.6266, 0.9011], ["O", 0.2979, 0.1272, 0.8717], ["Sr", 0.0721, 0.4138, 0.6954], ["O", 0.8209, 0.933, 0.5289], ["Sr", 0.8578, 0.9742, 0.6757], ["O", 0.3682, 0.3785, 0.6052], ["Al", 0.0073, 0.0975, 0.9455], ["Al", 0.869, 0.8674, 0.9318], ["O", 0.1715, 0.9307, 0.8458], ["Sr", 0.4861, 0.6904, 0.7443], ["O", 0.273, 0.4384, 0.9532], ["Sr", 0.5159, 0.1586, 0.7565], ["Al", 0.5826, 0.8628, 0.5836], ["O", 0.5413, 0.8768, 0.7692], ["O", 0.3902, 0.4467, 0.4682], ["Al", 0.4696, 0.5974, 0.896], ["O", 0.9991, 0.0548, 0.597], ["O", 0.4321, 0.0623, 0.707], ["O", 0.6847, 0.3846, 0.9548], ["O", 0.8342, 0.4649, 0.7684], ["Sr", 0.4147, 0.2029, 0.668], ["O", 0.7756, 0.5933, 0.9154], ["Al", 0.6849, 0.6828, 0.937], ["Al", 0.0674, 0.5101, 0.856], ["Al", 0.372, 0.2356, 0.5791], ["Sr", 0.7559, 0.561, 0.4883], ["Al", 0.6773, 0.1435, 0.9035], ["Al", 0.1718, 0.7606, 0.5826], ["Sr", 0.2789, 0.2433, 0.9318], ["O", 0.7786, 0.3702, 0.5549], ["O", 0.7785, 0.7755, 0.4701], ["O", 0.6912, 0.4946, 0.8466], ["Al", 0.8198, 0.3149, 0.9413], ["Sr", 0.5579, 0.9286, 0.6813], ["O", 0.2882, 0.7148, 0.7614], ["Sr", 0.5596, 0.7971, 0.487], ["Al", 0.1678, 0.0618, 0.8689], ["Al", 0.9703, 0.9349, 0.777], ["O", 0.5513, 0.6966, 0.9192], ["O", 0.0697, 0.5688, 0.4765], ["O", 0.5403, 0.7635, 0.5529], ["Sr", 0.5764, 0.8741, 0.8898], ["Al", 0.7458, 0.5661, 0.7528], ["O", 0.8284, 0.6566, 0.728], ["O", 0.4366, 0.2233, 0.8157], ["O", 0.362, 0.0899, 0.5599], ["O", 0.8921, 0.3095, 0.7135], ["O", 0.595, 0.9993, 0.5562], ["O", 0.4973, 0.4627, 0.908], ["O", 0.9054, 0.6321, 0.5284], ["O", 0.4144, 0.8853, 0.454], ["Sr", 0.9868, 0.0603, 0.5198], ["O", 0.1331, 0.1351, 0.4482], ["Al", 0.5267, 0.6224, 0.5609], ["Al", 0.5922, 0.9578, 0.8059], ["O", 0.2841, 0.3555, 0.6777], ["Al", 0.4464, 0.4069, 0.5115], ["O", 0.3106, 0.0502, 0.7939], ["Al", 0.6534, 0.4924, 0.6738], ["O", 0.6592, 0.6321, 0.9834], ["O", 0.1303, 0.4213, 0.6274], ["O", 0.6691, 0.6447, 0.785], ["O", 0.0927, 0.4979, 0.5523], ["O", 0.2173, 0.7716, 0.4836], ["O", 0.1349, 0.5259, 0.742], ["Sr", 0.235, 0.2865, 0.8113], ["Al", 0.8022, 0.5047, 0.8767], ["O", 0.6072, 0.2626, 0.8926], ["O", 0.9019, 0.9947, 0.9562], ["Sr", 0.1887, 0.0192, 0.5941], ["O", 0.8529, 0.2237, 0.7874], ["Al", 0.1748, 0.0133, 0.8035], ["Al", 0.201, 0.8604, 0.5224], ["Al", 0.8152, 0.3274, 0.7561], ["O", 0.6969, 0.896, 0.8337], ["Sr", 0.6744, 0.2348, 0.6142], ["O", 0.4936, 0.6362, 0.847], ["O", 0.2609, 0.2083, 0.6138], ["O", 0.8004, 0.2268, 0.4867], ["O", 0.0864, 0.3791, 0.8376], ["O", 0.1566, 0.6219, 0.9697], ["Al", 0.7917, 0.9181, 0.4798], ["O", 0.4939, 0.9986, 0.8387], ["O", 0.508, 0.4576, 0.6634], ["O", 0.1191, 0.1303, 0.8266], ["O", 0.8217, 0.44, 0.4344], ["O", 0.1229, 0.6229, 0.8313], ["O", 0.359, 0.0663, 0.9573], ["Al", 0.226, 0.6284, 0.7273], ["O", 0.4573, 0.3491, 0.7268], ["O", 0.1148, 0.1279, 0.9793], ["Sr", 0.6192, 0.161, 0.5068], ["O", 0.7341, 0.8199, 0.9381], ["O", 0.0764, 0.088, 0.9035], ["Al", 0.4791, 0.4652, 0.6142], ["O", 0.8965, 0.0137, 0.814], ["O", 0.0078, 0.6081, 0.6214], ["Al", 0.743, 0.9864, 0.5656], ["O", 0.6573, 0.5706, 0.548], ["O", 0.1546, 0.6834, 0.6864], ["O", 0.9257, 0.9525, 0.4637], ["O", 0.7463, 0.142, 0.6723], ["O", 0.7296, 0.3765, 0.6618], ["O", 0.2775, 0.8398, 0.5637], ["O", 0.4804, 0.2563, 0.9551], ["O", 0.7856, 0.1141, 0.5792], ["O", 0.8809, 0.8956, 0.8839], ["Al", 0.5668, 0.355, 0.9275], ["O", 0.5871, 0.3711, 0.5109], ["Sr", 0.327, 0.9145, 0.7394], ["Sr", 0.9504, 0.2313, 0.8519], ["O", 0.427, 0.8022, 0.6944], ["O", 0.1163, 0.8157, 0.6231], ["O", 0.4767, 0.1338, 0.4665], ["Sr", 0.6135, 0.313, 0.8308], ["O", 0.3475, 0.569, 0.7059], ["O", 0.6633, 0.9767, 0.4709], ["Sr", 0.9596, 0.5541, 0.9378], ["Sr", 0.9894, 0.6054, 0.779], ["Al", 0.82, 0.2649, 0.6742], ["Al", 0.8673, 0.3079, 0.5217], ["Sr", 0.3034, 0.1276, 0.4957], ["O", 0.5301, 0.4725, 0.7917], ["Sr", 0.8478, 0.4712, 0.6122], ["O", 0.5786, 0.0484, 0.9196], ["O", 0.8847, 0.4013, 0.9789], ["O", 0.4921, 0.1742, 0.6048], ["O", 0.735, 0.6018, 0.6571], ["Al", 0.4975, 0.1036, 0.9546], ["O", 0.4882, 0.9283, 0.6133], ["O", 0.7661, 0.1013, 0.8685], ["Sr", 0.0173, 0.7806, 0.8565], ["O", 0.1063, 0.9618, 0.7657], ["O", 0.9322, 0.4159, 0.4983], ["O", 0.1687, 0.9966, 0.5195], ["O", 0.5893, 0.4014, 0.5934], ["O", 0.2215, 0.63, 0.5922], ["Al", 0.809, 0.9735, 0.8517], ["O", 0.6736, 0.0621, 0.7831], ["Al", 0.1153, 0.5352, 0.5984], ["O", 0.1165, 0.5178, 0.9018], ["Al", 0.0529, 0.7186, 0.6536], ["Al", 0.2473, 0.3444, 0.6297], ["O", 0.607, 0.6331, 0.4474], ["O", 0.5857, 0.0976, 0.9948], ["O", 0.4374, 0.5379, 0.5348], ["O", 0.9695, 0.7664, 0.9429], ["O", 0.7516, 0.1814, 0.9439], ["Al", 0.5974, 0.5708, 0.8208], ["O", 0.8457, 0.3764, 0.8967], ["O", 0.9201, 0.7692, 0.6627], ["O", 0.4794, 0.6056, 0.6069], ["Sr", 0.9969, 0.7555, 0.4794], ["Sr", 0.2986, 0.6971, 0.8309], ["Al", 0.9189, 0.1712, 0.5928], ["O", 0.9536, 0.2321, 0.9464], ["O", 0.8933, 0.2667, 0.6299], ["Sr", 0.7505, 0.821, 0.7651], ["Al", 0.229, 0.5564, 0.9276], ["O", 0.9561, 0.2328, 0.5497], ["O", 0.3766, 0.2964, 0.5337], ["O", 0.082, 0.788, 0.5436], ["Sr", 0.2517, 0.5796, 0.5138], ["O", 0.6353, 0.5153, 0.7229], ["Al", 0.3908, 0.4392, 0.6958], ["Al", 0.6489, 0.4276, 0.5505], ["O", 0.8745, 0.9962, 0.7447], ["Sr", 0.3435, 0.7039, 0.6474], ["Al", 0.3913, 0.097, 0.8338]]}, "structure_after_r2scan": {"lattice_angstrom": [[12.219, 0.0, 0.0], [0.0, 12.219, 0.0], [0.0, 0.0, 35.707]], "sites_fractional": [["In", 0.0177, 0.0188, 0.4213], ["In", 0.2197, 0.2153, 0.4105], ["In", 0.9867, 0.4564, 0.4367], ["In", 0.2931, 0.7967, 0.4315], ["In", 0.5302, 0.9994, 0.4334], ["In", 0.7714, 0.2723, 0.4323], ["In", 0.4964, 0.5023, 0.4294], ["In", 0.7222, 0.7163, 0.4171], ["As", 0.1171, 0.3799, 0.3844], ["As", 0.3825, 0.1096, 0.3836], ["As", 0.1332, 0.8706, 0.3863], ["As", 0.3713, 0.633, 0.3883], ["As", 0.6172, 0.3661, 0.3884], ["As", 0.8715, 0.1333, 0.3853], ["As", 0.6231, 0.8759, 0.382], ["As", 0.887, 0.6144, 0.3865], ["In", 0.9963, 0.2498, 0.3407], ["In", 0.2496, 0.9976, 0.3409], ["In", 0.9974, 0.7476, 0.3431], ["In", 0.2529, 0.5068, 0.343], ["In", 0.4961, 0.2477, 0.3427], ["In", 0.7524, 0.0018, 0.3417], ["In", 0.4959, 0.7474, 0.3416], ["In", 0.7478, 0.4942, 0.3455], ["As", 0.125, 0.125, 0.2994], ["As", 0.375, 0.375, 0.2994], ["As", 0.125, 0.625, 0.2994], ["As", 0.375, 0.875, 0.2994], ["As", 0.625, 0.125, 0.2994], ["As", 0.875, 0.375, 0.2994], ["As", 0.625, 0.625, 0.2994], ["As", 0.875, 0.875, 0.2994], ["In", 0.0, 0.0, 0.2566], ["In", 0.25, 0.25, 0.2566], ["In", 0.0, 0.5, 0.2566], ["In", 0.25, 0.75, 0.2566], ["In", 0.5, 0.0, 0.2566], ["In", 0.75, 0.25, 0.2566], ["In", 0.5, 0.5, 0.2566], ["In", 0.75, 0.75, 0.2566], ["As", 0.125, 0.375, 0.2139], ["As", 0.375, 0.125, 0.2139], ["As", 0.125, 0.875, 0.2139], ["As", 0.375, 0.625, 0.2139], ["As", 0.625, 0.375, 0.2139], ["As", 0.875, 0.125, 0.2139], ["As", 0.625, 0.875, 0.2139], ["As", 0.875, 0.625, 0.2139], ["In", 0.0, 0.25, 0.1711], ["In", 0.25, 0.0, 0.1711], ["In", 0.0, 0.75, 0.1711], ["In", 0.25, 0.5, 0.1711], ["In", 0.5, 0.25, 0.1711], ["In", 0.75, 0.0, 0.1711], ["In", 0.5, 0.75, 0.1711], ["In", 0.75, 0.5, 0.1711], ["As", 0.125, 0.125, 0.1283], ["As", 0.375, 0.375, 0.1283], ["As", 0.125, 0.625, 0.1283], ["As", 0.375, 0.875, 0.1283], ["As", 0.625, 0.125, 0.1283], ["As", 0.875, 0.375, 0.1283], ["As", 0.625, 0.625, 0.1283], ["As", 0.875, 0.875, 0.1283], ["In", 0.0015, 0.9947, 0.0834], ["In", 0.249, 0.2501, 0.088], ["In", 0.9931, 0.506, 0.0843], ["In", 0.2521, 0.7495, 0.0856], ["In", 0.5063, 0.9944, 0.0839], ["In", 0.7552, 0.2448, 0.0872], ["In", 0.4997, 0.4985, 0.0878], ["In", 0.7649, 0.7422, 0.0818], ["As", 0.1185, 0.3681, 0.0457], ["As", 0.3762, 0.1325, 0.0476], ["As", 0.134, 0.869, 0.0384], ["As", 0.3765, 0.6189, 0.0428], ["As", 0.6362, 0.3822, 0.048], ["As", 0.8709, 0.1204, 0.0426], ["As", 0.6482, 0.8827, 0.0396], ["As", 0.8837, 0.6162, 0.0338], ["In", 0.9921, 0.2528, 0.0012], ["In", 0.2454, 0.0217, 0.0035], ["In", 0.0462, 0.7224, 0.9931], ["In", 0.244, 0.4893, 0.0054], ["In", 0.5308, 0.2414, 0.0094], ["In", 0.7508, 0.0325, 0.9876], ["In", 0.5477, 0.714, 0.0144], ["In", 0.7346, 0.4668, 0.9889], ["Al", 0.4782, 0.015, 0.5831], ["Al", 0.5653, 0.3654, 0.7487], ["O", 0.7195, 0.7905, 0.6942], ["O", 0.6645, 0.2635, 0.7519], ["O", 0.9232, 0.5231, 0.8676], ["O", 0.7326, 0.8559, 0.5976], ["O", 0.9394, 0.763, 0.7908], ["Al", 0.0059, 0.5098, 0.5162], ["Sr", 0.9093, 0.7471, 0.5779], ["Al", 0.8071, 0.0492, 0.7787], ["Al", 0.795, 0.6721, 0.6836], ["O", 0.3246, 0.5964, 0.9], ["O", 0.2941, 0.093, 0.8713], ["Sr", 0.0723, 0.3684, 0.6922], ["O", 0.8278, 0.9128, 0.5288], ["Sr", 0.8503, 0.9312, 0.6752], ["O", 0.3697, 0.3495, 0.6027], ["Al", 0.0055, 0.0678, 0.9474], ["Al", 0.868, 0.8387, 0.9316], ["O", 0.1648, 0.8955, 0.8468], ["Sr", 0.4778, 0.6516, 0.7454], ["O", 0.2747, 0.4129, 0.9555], ["Sr", 0.5048, 0.1191, 0.7558], ["Al", 0.5922, 0.8402, 0.5863], ["O", 0.5386, 0.8388, 0.7681], ["O", 0.3923, 0.4308, 0.4681], ["Al", 0.4656, 0.5626, 0.8926], ["O", 0.9927, 0.0284, 0.5917], ["O", 0.4169, 0.0218, 0.7073], ["O", 0.6708, 0.3405, 0.9548], ["O", 0.8243, 0.4228, 0.7692], ["Sr", 0.3963, 0.1574, 0.6662], ["O", 0.7681, 0.5461, 0.924], ["Al", 0.6789, 0.6539, 0.9365], ["Al", 0.0598, 0.4732, 0.8576], ["Al", 0.374, 0.2073, 0.5766], ["Sr", 0.7558, 0.5483, 0.4899], ["Al", 0.6685, 0.1068, 0.9036], ["Al", 0.1726, 0.7384, 0.5828], ["Sr", 0.2692, 0.2126, 0.9332], ["O", 0.7897, 0.3599, 0.5519], ["O", 0.7813, 0.759, 0.4709], ["O", 0.6869, 0.4618, 0.8498], ["Al", 0.8133, 0.2762, 0.941], ["Sr", 0.5509, 0.8902, 0.6855], ["O", 0.2782, 0.6736, 0.7603], ["Sr", 0.5586, 0.7911, 0.4907], ["Al", 0.164, 0.0261, 0.8701], ["Al", 0.9629, 0.897, 0.7769], ["O", 0.5538, 0.6609, 0.9132], ["O", 0.0747, 0.5557, 0.4741], ["O", 0.5455, 0.7405, 0.5562], ["Sr", 0.5699, 0.8438, 0.8894], ["Al", 0.7379, 0.5247, 0.7529], ["O", 0.8218, 0.6151, 0.7287], ["O", 0.4375, 0.1828, 0.8156], ["O", 0.3667, 0.0612, 0.5576], ["O", 0.8947, 0.2699, 0.7135], ["O", 0.5993, 0.9715, 0.5566], ["O", 0.489, 0.4291, 0.9064], ["O", 0.9112, 0.6122, 0.5261], ["O", 0.4137, 0.8884, 0.4569], ["Sr", 0.9918, 0.0453, 0.5172], ["O", 0.1333, 0.1216, 0.4481], ["Al", 0.5294, 0.5984, 0.5622], ["Al", 0.5873, 0.9189, 0.8052], ["O", 0.2807, 0.3196, 0.6745], ["Al", 0.4515, 0.3852, 0.5107], ["O", 0.3041, 0.0125, 0.7945], ["Al", 0.6515, 0.4533, 0.6737], ["O", 0.6437, 0.6132, 0.9833], ["O", 0.1316, 0.3957, 0.6243], ["O", 0.6615, 0.6034, 0.7849], ["O", 0.1033, 0.4791, 0.549], ["O", 0.2301, 0.753, 0.4836], ["O", 0.1264, 0.4893, 0.7374], ["Sr", 0.2354, 0.2497, 0.8168], ["Al", 0.7946, 0.4656, 0.8812], ["O", 0.5982, 0.224, 0.8908], ["O", 0.9016, 0.9631, 0.9577], ["Sr", 0.1837, 0.9976, 0.5907], ["O", 0.8432, 0.1855, 0.7876], ["Al", 0.1681, 0.9782, 0.8044], ["Al", 0.2057, 0.8384, 0.5226], ["Al", 0.8109, 0.2866, 0.7545], ["O", 0.6919, 0.8573, 0.8332], ["Sr", 0.6688, 0.1998, 0.6171], ["O", 0.4815, 0.5914, 0.8429], ["O", 0.2572, 0.1808, 0.6095], ["O", 0.8067, 0.2112, 0.4859], ["O", 0.0772, 0.3431, 0.8385], ["O", 0.1561, 0.5982, 0.9687], ["Al", 0.7959, 0.9012, 0.4801], ["O", 0.4884, 0.9578, 0.8383], ["O", 0.5077, 0.4174, 0.6622], ["O", 0.1136, 0.0949, 0.8281], ["O", 0.8204, 0.4321, 0.4352], ["O", 0.1101, 0.5844, 0.831], ["O", 0.3526, 0.0353, 0.959], ["Al", 0.2208, 0.5903, 0.7242], ["O", 0.4511, 0.309, 0.7256], ["O", 0.1116, 0.1084, 0.9809], ["Sr", 0.6296, 0.1463, 0.5093], ["O", 0.7334, 0.7877, 0.9372], ["O", 0.0781, 0.0561, 0.9061], ["Al", 0.4835, 0.4306, 0.6129], ["O", 0.8896, 0.9769, 0.8136], ["O", 0.0064, 0.58, 0.6182], ["Al", 0.75, 0.9659, 0.5654], ["O", 0.6607, 0.549, 0.5501], ["O", 0.1556, 0.653, 0.6837], ["O", 0.9271, 0.9364, 0.4621], ["O", 0.7535, 0.1046, 0.6708], ["O", 0.7313, 0.3395, 0.6627], ["O", 0.2771, 0.8221, 0.5654], ["O", 0.4697, 0.2264, 0.9528], ["O", 0.7817, 0.1003, 0.5753], ["O", 0.8778, 0.866, 0.8837], ["Al", 0.5566, 0.3189, 0.9242], ["O", 0.5935, 0.3549, 0.5098], ["Sr", 0.3127, 0.8746, 0.7389], ["Sr", 0.944, 0.1953, 0.8514], ["O", 0.4189, 0.7643, 0.6957], ["O", 0.101, 0.7899, 0.6211], ["O", 0.4932, 0.1277, 0.4658], ["Sr", 0.6275, 0.2645, 0.8285], ["O", 0.3439, 0.5292, 0.7045], ["O", 0.6676, 0.9603, 0.4724], ["Sr", 0.9655, 0.5268, 0.9388], ["Sr", 0.9862, 0.5666, 0.776], ["Al", 0.8239, 0.2285, 0.6736], ["Al", 0.8769, 0.2924, 0.52], ["Sr", 0.3158, 0.0958, 0.4928], ["O", 0.5373, 0.4207, 0.7919], ["Sr", 0.8487, 0.4418, 0.6128], ["O", 0.5711, 0.0138, 0.922], ["O", 0.8754, 0.3722, 0.9766], ["O", 0.4881, 0.1456, 0.6047], ["O", 0.7325, 0.5631, 0.6573], ["Al", 0.4898, 0.0753, 0.9559], ["O", 0.4961, 0.9059, 0.6153], ["O", 0.7524, 0.0636, 0.8673], ["Sr", 0.0095, 0.7449, 0.8561], ["O", 0.0992, 0.9264, 0.7666], ["O", 0.9466, 0.3945, 0.4954], ["O", 0.1711, 0.9737, 0.5178], ["O", 0.5959, 0.3686, 0.5922], ["O", 0.2224, 0.6091, 0.5934], ["Al", 0.8016, 0.9378, 0.8511], ["O", 0.6656, 0.0258, 0.7832], ["Al", 0.1177, 0.5112, 0.5959], ["O", 0.12, 0.4782, 0.9022], ["Al", 0.0498, 0.6863, 0.6521], ["Al", 0.247, 0.3166, 0.6259], ["O", 0.6038, 0.6262, 0.4494], ["O", 0.5808, 0.0812, 0.9955], ["O", 0.4413, 0.5153, 0.5348], ["O", 0.9697, 0.7384, 0.9419], ["O", 0.7476, 0.1425, 0.9429], ["Al", 0.5928, 0.5262, 0.8205], ["O", 0.8315, 0.3311, 0.8955], ["O", 0.9171, 0.7294, 0.6645], ["O", 0.4841, 0.5717, 0.6077], ["Sr", 0.0004, 0.74, 0.4788], ["Sr", 0.2876, 0.658, 0.8297], ["Al", 0.9175, 0.1489, 0.5904], ["O", 0.9473, 0.2001, 0.9472], ["O", 0.8976, 0.2381, 0.6295], ["Sr", 0.7453, 0.7784, 0.7651], ["Al", 0.2303, 0.5258, 0.9275], ["O", 0.9608, 0.2152, 0.5489], ["O", 0.3859, 0.2696, 0.5316], ["O", 0.0883, 0.763, 0.5421], ["Sr", 0.258, 0.5578, 0.5094], ["O", 0.6291, 0.4746, 0.7226], ["Al", 0.3889, 0.3996, 0.6939], ["Al", 0.6557, 0.4062, 0.5502], ["O", 0.8667, 0.9568, 0.7444], ["Sr", 0.346, 0.6632, 0.6474], ["Al", 0.3882, 0.0587, 0.8337]]}, "definitions": "The barrier for holes is the channel's valence edge less the insulator's, and that for electrons is the insulator's conduction edge less the channel's. By our own rule, the glass's valence edge passes over one filled level for every 20 anions, which in oxides usually puts it 0.2 to 0.7 eV under the highest, and with nitrogen can put it further. Its conduction edge passes over up to as many empty levels that are spread over fewer than ten atoms.", "run_times": ["r²SCAN and HSE06 on the channel's crystal in our DFT code (8 atoms): 52 s on 16 vCPUs (AMD EPYC).", "melt, quench and vibrations of the glass with PET-MAD, 6 runs (115 atoms): 1,566 to 2,793 s each on 4 vCPUs (AMD EPYC).", "r²SCAN relaxation of the glass in our DFT code, 6 runs (115 atoms): 110 to 306 s each on 16 vCPUs (AMD EPYC, Intel Xeon).", "levels of the glass in our DFT code, once with HSE06 and twice with dielectric-dependent PBE0, 6 runs (115 atoms): 234 to 694 s each on 16 vCPUs (AMD EPYC, Intel Xeon).", "melt and quench of the insulator on the channel with PET-MAD, 10 runs (268 atoms): 600 to 1,744 s each on 16 vCPUs (AMD EPYC, Intel Xeon).", "r²SCAN relaxation of the stack in our DFT code, 10 runs (268 atoms): 335 to 1,149 s each on 16 vCPUs (AMD EPYC, Intel Xeon)."]}